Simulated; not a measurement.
{"formula": "Ag2B2Se3S", "space_group": "C2", "property": "Pockels effect", "method": {"name": "r²SCAN perturbation theory for χ⁽²⁾, the Raman tensors, the Born charges and the vibrations at Γ, in a clamped cell at 0 K and at low optical frequency", "program": "The DFT code, with our own scripts for combining those by Veithen, Gonze and Ghosez's formula", "known_error": "In our tests on ten bulk crystals with gaps over 1.5 eV in r²SCAN, a main entry was typically 16% from the measured one and 0.6 to 1.3 times it, but three or four times off against films of AlN and GaN, and other entries were rougher."}, "notes": ["r is in Voigt's notation, with x along a, y along b and z normal to both. Symmetry gives the entries that aren't listed, and all change sign in the inverted crystal.", "Each largest value is over all polarisations of the light and directions of the field. The field's sense, which isn't given, is the one that makes r positive, and its parts' signs follow that.", "A field E changes the refractive index n by −n³rE/2.", "The electrons' and the ions' parts are given for the six largest entries only.", "The remaining notes are on the crystal's structure and ground state.", "r²SCAN puts Cu's and Ag's filled d levels too high, so such a compound's gap is typically 0.6 to 1.1 eV too narrow, and can close."], "caution": "The crystal's structure or ground state is in some doubt; see the notes after the results.", "structure": {"cell": {"a": 10.327, "b": 5.816, "c": 5.63, "beta": 120.14}, "sites": [["Ag", "4c", 0.1112, 0, 0.8799], ["B", "4c", 0.1215, 0.4686, 0.3835], ["Se", "2a", 0, 0.6316, 0], ["Se", "4c", 0.2601, 0.2323, 0.3364], ["S", "2b", 0, 0.3084, 0.5]], "relaxed_in": "r²SCAN", "starting_structure": "a guess, made by putting other elements into a known structure and scaling its cell"}, "values": {"largest_r_pm_per_V": 2.58, "largest_n3r_pm_per_V": 58.7, "largest_n3r_over_the_permittivity_along_the_field_pm_per_V": 5.52, "of_the_largest_r": {"light_polarised": "at θ = 54° from z and φ = 54° from x", "field": "at θ = 24° from z and φ = 100° from x", "electrons_part_pm_per_V": 1.99, "ions_part_pm_per_V": 0.59, "clamped_permittivity_along_the_field": 10.9, "vibrations_that_give_most": [{"frequency_cm-1": 38, "part_pm_per_V": 0.57, "kinetic_energy": "69% on Ag and 26% on Se"}, {"frequency_cm-1": 113, "part_pm_per_V": 0.23, "kinetic_energy": "56% on Ag and 37% on Se"}, {"frequency_cm-1": 435, "part_pm_per_V": -0.15, "kinetic_energy": "87% on B and 10% on Se"}]}, "of_the_largest_n3r": {"light_polarised": "at θ = 46° from z and φ = 59° from x", "field": "at θ = 33° from z and φ = 82° from x", "refractive_index": 2.841, "r_pm_per_V": 2.56, "electrons_part_pm_per_V": 2.14, "ions_part_pm_per_V": 0.42, "vibrations_that_give_most": [{"frequency_cm-1": 38, "part_pm_per_V": 0.45, "kinetic_energy": "69% on Ag and 26% on Se"}, {"frequency_cm-1": 435, "part_pm_per_V": -0.22, "kinetic_energy": "87% on B and 10% on Se"}]}, "of_the_largest_n3r_over_the_permittivity": {"light_polarised": "at θ = 41° from z and φ = 62° from x", "field": "at θ = 41° from z and φ = 70° from x", "refractive_index": 2.85, "r_pm_per_V": 2.51, "electrons_part_pm_per_V": 2.18, "ions_part_pm_per_V": 0.34, "clamped_permittivity_along_the_field": 10.5, "vibrations_that_give_most": [{"frequency_cm-1": 38, "part_pm_per_V": 0.35, "kinetic_energy": "69% on Ag and 26% on Se"}, {"frequency_cm-1": 435, "part_pm_per_V": -0.24, "kinetic_energy": "87% on B and 10% on Se"}]}, "r_pm_per_V": {"r63": -1.92, "r32": -1.84, "r43": -1.5, "r61": 1.49, "r12": 1.3, "r52": -1.16, "r41": -0.99, "r22": -0.15}, "electrons_parts_pm_per_V": {"r63": -0.92, "r32": -1.51, "r43": -1.51, "r61": 0.81, "r12": 0.91, "r52": -0.9}, "ions_parts_pm_per_V": {"r63": -1.01, "r32": -0.33, "r43": 0.01, "r61": 0.68, "r12": 0.39, "r52": -0.26}, "refractive_indices_for_light_polarised": {"at θ = 87° from z and φ = 0° from x": 2.694, "along b": 2.867, "at θ = 3° from z and φ = 180° from x": 2.877}}, "ground_state": {"method": "r²SCAN", "program": "dft", "energy_above_hull_meV_per_atom": 64, "magnetic_order": "none"}, "notes_on_the_results": {"notes": ["The electrons' response keeps r²SCAN's own gap, which is about 2.1 eV on its k-mesh, though a mesh can miss the band edges. The cell is clamped, as above its acoustic resonances, so the part that a piezoelectric strain adds is left out.", "The remaining notes are on the crystal's structure and ground state.", "The crystal's relaxation moved far from the starting structure."]}, "run_times": {"this_property": ["r²SCAN DFPT Raman tensors and χ⁽²⁾ with their ground state (8 atoms, 4×4×4 k-mesh, 7×7×7 k-mesh for the density and further k-points of its own for the field's response): 7.1 min on 16 vCPUs (AMD EPYC).", "r²SCAN DFPT Γ-point phonons, permittivity and Born charges with their ground state (8 atoms, 120 k-points, 6×6×6 k-mesh for the density and further k-points of its own for the field's response): 72 s on 16 vCPUs (AMD EPYC).", "Together these used 2.2 vCPU-hours."]}}